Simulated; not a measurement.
{"formula": "CaLaCo4P4", "space_group": "P4/mmm", "property": "magnetic moments under pressure", "method": {"name": "r²SCAN, from cells of slightly less and more volume with the shape and atoms relaxed, at 0 K", "program": "dft", "known_error": "In our tests of r²SCAN on three strongly magnetic metals, the net moment's fall with pressure was within 12% of the measured one in two of them, but three times too small in YFe₂, and in 29 crystals whose d ln m/d ln V was 1 or more, another meta-GGA found no magnetic order in half, and typically differed by a factor of two in the rest."}, "notes": ["The remaining notes are on the crystal's structure and ground state.", "r²SCAN puts the magnetic metals Cr, Fe and Co too low in energy beside many of their compounds, so one that has been made can seem unstable, most of all where that element is among its competing phases.", "r²SCAN can give a metal moments that are too large, or that the real one lacks, and can choose the wrong order."], "caution": "The crystal's structure or ground state is in some doubt; see the notes after the results.", "values": {"log_moment_slope_with_log_volume": 0.53, "hydrostatic_bulk_modulus_GPa": 99.5}, "structure": {"cell": {"a": 3.828, "c": 10.238}, "sites": [["Ca", "1a", 0, 0, 0], ["La", "1d", 0.5, 0.5, 0.5], ["Co", "4i", 0, 0.5, 0.2331], ["P", "2g", 0, 0, 0.3405], ["P", "2h", 0.5, 0.5, 0.1253]], "relaxed_in": "r²SCAN", "starting_structure": "a guess, made by putting other elements into another crystal's structure, and relaxing or resizing it with learned potentials"}, "ground_state": {"method": "r²SCAN", "program": "dft", "energy_above_hull_meV_per_atom": 1, "magnetic_order": "ferromagnetic", "kind_of_order_is_decided_in_this_method": false}, "notes_on_the_results": {"notes": ["With 2% less and more volume (steps of 0.02 in ln V), and the shape and atoms relaxed, in the same magnetic order, the pressure changes by +2.20 and −1.78 GPa, which is a bulk modulus of 99.5 GPa. Each 1% of volume changes a by 0.17% and c by 0.66%.", "The integral of the spin density's size, which is 0.35 μB per atom, changes by −0.83% when squeezed and by +1.31% when stretched, so d ln m/d ln V is 0.53. The net moment changes by −0.039 and +0.060 μB per formula unit.", "The remaining notes are on the crystal's structure and ground state.", "The magnetic order is undecided, since the lowest states are too close to rank with confidence."]}, "run_times": {"this_property": ["r²SCAN relaxation in a fixed cell, 7 runs (10 atoms, 588 k-points, spin-polarised): from 18 s (3 steps) to 31 s (4 steps) on 16 vCPUs, summing to 3.0 min."]}}